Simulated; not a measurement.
{"formula": "K2NaGaAs2", "space_group": "Ibam", "property": "Bader charges", "method": {"name": "r²SCAN+rVV10, with Bader's analysis of the density", "program": "our DFT code", "known_error": "In our tests on over 100 crystals, our DFT code's and VASP's mean charges of an element differed by 0.01 e in the median, and by about 0.3 e at most, in perchlorates, where our DFT code's match a calculation with all the electrons."}, "notes": ["A Bader charge is not an oxidation state: in a salt it's usually smaller, and in an alloy it also counts how the atoms share the space.", "Our own script averages the atoms' charges, and gives any maximum of the density on a bond between two like atoms of a non-metal or metalloid to those atoms.", "The remaining notes are on the crystal's structure and ground state.", "The gap in r²SCAN+rVV10 is typically 20 to 30% too narrow, by our tests."], "values": {"mean_charges_e": {"K": 0.75, "Na": 0.79, "Ga": 0.6, "As": -1.45}, "mean_basin_volumes_Å3": {"K": 23.7, "Na": 9.8, "Ga": 16.7, "As": 43.3}}, "structure": {"cell": {"a": 6.671, "b": 14.743, "c": 6.535}, "sites": [["K", "8j", 0.2401, 0.1727, 0], ["Na", "4a", 0, 0, 0.25], ["Ga", "4b", 0.5, 0, 0.25], ["As", "8j", 0.2032, 0.4046, 0]], "relaxed_in": "r²SCAN+rVV10", "starting_structure": "a measured one from the Crystallography Open Database"}, "ground_state": {"method": "r²SCAN+rVV10", "program": "our DFT code", "energy_above_hull_meV_per_atom": 0, "magnetic_order": "none"}, "run_times": {"this_property": ["Our DFT code, r²SCAN+rVV10 single point with Bader charges (12 atoms, 128 k-points): 36 s on 4 vCPUs (AMD EPYC)."]}}